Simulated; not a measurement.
{"formula": "Ba2Ir2InSn3", "space_group": "Cm", "property": "optical response and colour of a metal", "method": {"name": "r²SCAN", "program": "dft", "known_error": "In our tests on 21 metals, its reflectance near 633 nm missed the measured one by 4 percentage points in the median, but by 19 to 28 in copper, TiN and AuAl₂, and in an earlier test by 38 in VN."}, "notes": ["The spectrum is that of independent particles, without local fields or spin–orbit coupling. The free electrons' damping isn't calculated, but taken as 0.1 eV. The transitions between bands are smeared by 0.1 eV, and their lifetimes, which would smooth peaks and dips, are left out.", "A reflectance is a flat surface's at normal incidence, and the colour is that of its mirror reflection in daylight. They and ε are means over polarisations. The film is free-standing and has that mean ε, and the sunlight is AM1.5G. The sphere is far smaller than the wavelength, and a value for a range is a mean over photon energy.", "The lowest plasmon is taken as the first energy at which ε₁ rises through zero with an ε₂ under 2, or under 5 if that zero is sharp. The strongest peak of energy loss can lie far higher. Over 8 eV ε₁ often grazes zero, so the plasmon can be many eV wide, and another zero could have counted. Its energy hasn't been tested against measurement."], "values": {"unscreened_plasma_energy_of_free_electrons_eV": 3.57, "least_unscreened_plasma_energy_over_polarisations_eV": 2.78, "polarisation_of_plasmon_and_onset": "in the direction in which the crystal conducts best", "lowest_plasmon_eV": 11.84, "interband_onset_eV": null, "reflectance_percent": {"450 nm": 40, "550 nm": 42, "633 nm": 48, "650 nm": 49}, "permittivity_at_633_nm": {"ε1": -1.2, "ε2": 13}, "interband_ε2": {"0.5 eV": 38, "0.75 eV": 27, "1 eV": 21, "1.25 eV": 19, "1.5 eV": 17, "2 eV": 12, "3 eV": 11, "5 eV": 6.5}, "plasmonic_quality_−ε1/ε2_at_633_nm": 0.09, "colour_CIELAB": {"L*": 71, "a*": 4, "b*": 3, "C*": 5}, "sunlight_absorbed_by_an_opaque_piece_percent": 49, "daylight_through_a_10_nm_film_percent": 38, "width_of_hyperbolic_range_eV": 0.0, "absorption_of_a_small_sphere_in_water_um2_per_um3": {"400 to 700 nm": 20, "700 to 1350 nm": 7.6}, "mean_interband_ε2_from_800_to_2500_nm": 23}, "structure": {"cell": {"a": 12.491, "b": 4.422, "c": 7.753, "beta": 90.25}, "sites": [["Ba", "2a", 0, 0, 0], ["Ba", "2a", 0.1048, 0, 0.5031], ["Ir", "2a", 0.271, 0, 0.9985], ["Ir", "2a", 0.8311, 0, 0.5092], ["In", "2a", 0.3868, 0, 0.3053], ["Sn", "2a", 0.3843, 0, 0.6958], ["Sn", "2a", 0.7177, 0, 0.809], ["Sn", "2a", 0.7231, 0, 0.2009]], "relaxed_in": "r²SCAN", "starting_structure": "a calculated one from the Open Quantum Materials Database"}, "ground_state": {"method": "r²SCAN", "program": "dft", "energy_above_hull_meV_per_atom": 4, "magnetic_order": "none"}, "notes_on_the_results": {"notes": ["The free electrons' plasma energy is 3.57 eV (4.4 along b, 3.3 along c and 2.8 along a). The plasmon is given for light polarised in the direction in which the crystal conducts best. That polarisation's ε₁ first rises through zero at 1.74 eV, but with an ε₂ of 14 that is too damped to count as a plasmon. The lowest zero that is sharp, or has little loss, is the plasmon at 11.84 eV.", "For light polarised in the direction in which the crystal conducts best, the ε₂ of the transitions between bands is already over 1 at 0.3 eV, the lowest energy that is looked at, so no onset is given. A clear window, in which it stays under 1 just above the plasmon, is looked for only where the plasmon lies under 5 eV.", "At 633 nm, by axis, ε is −2.4 + 12i nearly perpendicular to the bc plane, −1.7 + 14i along b and 0.47 + 12i at 4° from c. Depending on the polarisation, the reflectance runs from 45 to 50%, a contrast of 5 points.", "The absorption of a small sphere of it in water has no strong, clear peak between 0.5 and 5 eV, but rises to 58 μm² per μm³ by 5 eV. The sphere's plasmon needs ε₁ near −3.5 and a small ε₂.", "From 2.83 eV to 5.19 eV, ε₁ is negative for one polarisation and positive for another, and that is the widest of several such stretches. But to count as hyperbolic it has to be larger in size than ε₂ in both, and no such range is 0.05 eV wide. Within that stretch it comes nearest at 4.52 eV, where ε is −2.3 + 7.2i along c and 3.3 + 5.0i along a."]}, "run_times": {"this_property": ["r²SCAN single point with independent-particle optics (8 atoms, 288 k-points, 79 empty bands, k·p interpolation between the k-points): 36 min on 16 vCPUs (AMD EPYC)."]}}